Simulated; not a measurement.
{"formula": "Y3GaSi3", "space_group": "Imm2", "property": "electron–phonon coupling and superconductivity", "method": {"name": "Harmonic phonons and their coupling to the electrons by linear response in r²SCAN, without spin–orbit coupling, and then the isotropic Eliashberg equations, with an assumed μ* of 0.13, the conventional value (arXiv:cond-mat/9604124), which we take at the phonons' root mean square energy", "program": "dft", "known_error": "In our tests on 39 superconductors it gave 0.3 to 5.5 times the measured transition temperature, and typically 1.3 times, on 20 its λ was typically 1.5 times the value inferred from experiment, and a few metals that hardly superconduct, or don't, got transitions of up to 12 K."}, "notes": ["The mesh of phonons stands for a supercell 12 Å wide. The electrons' smearing of 0.4 eV, with which the phonons were calculated, can hide a weak charge-density wave. For the sums over the Fermi surface, the phonons and their coupling were interpolated onto a much denser mesh.", "A transition temperature of zero means that none was found down to 0.1 K."], "caution": "Some of these results are doubtful; see the notes after them.", "structure": {"cell": {"a": 3.889, "b": 4.241, "c": 17.817}, "sites": [["Y", "2a", 0, 0, 0], ["Y", "2a", 0, 0, 0.3701], ["Y", "2b", 0, 0.5, 0.6806], ["Ga", "2b", 0, 0.5, 0.2506], ["Si", "2a", 0, 0, 0.5366], ["Si", "2a", 0, 0, 0.8325], ["Si", "2b", 0, 0.5, 0.1173]], "relaxed_in": "r²SCAN", "starting_structure": "a calculated one from the Alexandria database"}, "values": {"electron_phonon_coupling_lambda": 0.27, "lambda_by_the_element_that_moves": {"Y": 0.13, "Ga": 0.04, "Si": 0.1}, "three_lowest_branches_share_of_lambda_percent": 20, "most_strongly_coupled_share_of_the_zone_that_gives_half_of_lambda_percent": 40, "superconducting_temperature_K": 0.0, "superconducting_temperature_at_other_mu_star_K": {"0.10": 0, "0.16": 0}, "superconducting_temperature_anisotropic_K": 0.0, "sommerfeld_coefficient_with_phonon_enhancement_mJ_per_K2_per_mol_of_formula_units": 7.1, "states_of_both_spins_at_fermi_level_per_eV_per_atom": 0.34, "plasma_energy_eV": 3.2, "root_mean_square_fermi_speed_1e6_m_per_s": 0.49, "coupling_weighted_logarithmic_mean_phonon_energy_meV": 20, "coupling_weighted_root_mean_square_phonon_energy_meV": 25, "lambda_times_mean_square_phonon_energy_meV2": 160, "phonon_energy_below_which_half_of_lambda_lies_meV": 19, "highest_phonon_energy_meV": 50}, "ground_state": {"method": "r²SCAN", "program": "dft", "energy_above_hull_meV_per_atom": 13, "magnetic_order": "none"}, "notes_on_the_results": {"notes": ["With an eighth of the points on the mesh for the Fermi surface, λ comes out within 1%. The full mesh's density of states is within 3% of the converged one. The phonons' own mesh wasn't refined. The phonons were calculated directly at none of the wavevectors that would double the primitive cell, so an instability there could be missed."]}, "run_times": {"this_property": ["r²SCAN single point, 2 runs (7 atoms): 5 s (64 k-points) and 27 s (640 k-points) on 4 vCPUs (Intel Xeon).", "r²SCAN relaxation (7 atoms, 320 k-points, 2 steps): 4 s on 16 vCPUs (AMD EPYC).", "r²SCAN DFPT electron–phonon coupling with its ground state, Boltzmann resistivity and Eliashberg equations (7 atoms, 243 k-points, 9-point q-mesh, 4,608-point fine k- and q-mesh): 32 min on 60 vCPUs (Intel Xeon).", "Together these used 32 vCPU-hours."]}}